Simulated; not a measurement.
{"formula": "LaRhCuGaSn", "space_group": "P4/nmm", "property": "orbital make-up of the electronic states", "method": {"name": "r²SCAN, with Löwdin's projections of the states", "program": "our DFT code", "known_error": "In our tests on 61 crystals, our DFT code and VASP agreed within 0.05 eV on a centre and 1 point on a share nine times in ten, but another choice of orbitals often changes a share by 10 to 60% of itself, and typically moves a centre by 0.1 eV, or by 0.3 for an early metal's d and 0.7 for a metal's p."}, "notes": ["Our DFT code projects the states on free atoms' orbitals, made orthogonal by Löwdin's method, and our own script averages over energy, so counts and shares are approximate.", "A shell's centre is the mean energy of the middle 80% of its filled states, over all its element's atoms, and its marks are the means around their 10% and 90% points. Its count includes its share of the bonds, so a formally empty shell has one too.", "Energies are from the Fermi level, and states are counted down to −12 eV, or −17 for La 5d, Ga 4s, Ga 4p, Sn 5s and Sn 5p. A shell may have gaps between its marks, so its centre is a mean and needn't be a level. Weight in a distant band can pull a mark far out, and the centre too.", "Densities of states are of both spins, and are converged to about 5%, except beside narrow peaks and in dips. Those at the Fermi level are averaged over about 0.1 eV, so beside a steep edge they take in its tail.", "The rest of the states lies in shells that aren't named, such as most elements' outer s, or in no orbital, as between the atoms. Most metals' empty p shells aren't projected on, so their neighbours' counts and shares take in part of that weight.", "The d shell of La is wide enough to take in part of the neighbours' states, so its weight in the filled states and at the Fermi level can be too high.", "The f shell of La is empty in the free atom, so its count is mixed in from other states, and its weight in the filled states and at the Fermi level depends much on the projection.", "These states are calculated without spin–orbit coupling, which would split Sn 5p."], "structure": {"origin_choice": 2, "cell": {"a": 4.496, "c": 9.981}, "sites": [["La", "2c", 0.25, 0.25, 0.2356], ["Rh", "2c", 0.25, 0.25, 0.6447], ["Cu", "2a", 0.75, 0.25, 0], ["Ga", "2c", 0.25, 0.25, 0.8888], ["Sn", "2b", 0.75, 0.25, 0.5]], "relaxed_in": "r²SCAN", "starting_structure": "a calculated one from the Open Quantum Materials Database"}, "values": {"filled_shells": {"La 5d": {"electrons_per_atom": 2.1, "centre_eV": -2.46, "lower_mark_eV": -6.8, "upper_mark_eV": -0.3}, "La 4f": {"electrons_per_atom": 0.2, "centre_eV": -1.73, "lower_mark_eV": -4.5, "upper_mark_eV": -0.2}, "Rh 4d": {"electrons_per_atom": 8.4, "centre_eV": -2.42, "lower_mark_eV": -4.1, "upper_mark_eV": -1.1}, "Cu 3d": {"electrons_per_atom": 9.7, "centre_eV": -3.27, "lower_mark_eV": -3.9, "upper_mark_eV": -2.5}, "Ga 4s": {"electrons_per_atom": 1.3, "centre_eV": -6.55, "lower_mark_eV": -8.1, "upper_mark_eV": -2.0}, "Ga 4p": {"electrons_per_atom": 2.4, "centre_eV": -2.44, "lower_mark_eV": -4.8, "upper_mark_eV": -0.4}, "Sn 5s": {"electrons_per_atom": 1.3, "centre_eV": -7.89, "lower_mark_eV": -9.8, "upper_mark_eV": -3.4}, "Sn 5p": {"electrons_per_atom": 2.6, "centre_eV": -3.19, "lower_mark_eV": -6.6, "upper_mark_eV": -0.6}}, "states_at_the_fermi_level_per_eV_per_atom": 0.5, "mean_states_per_eV_per_atom_in_ranges_from_the_fermi_level": {"−1.5 to 0 eV": 0.58, "−0.3 to 0 eV": 0.54, "0 to 0.3 eV": 0.5, "0 to 1.5 eV": 0.48}, "shares_at_the_fermi_level_percent": {"La 5d": 31, "Ga 4p": 24, "Rh 4d": 18, "Sn 5p": 10, "Cu 3d": 3, "La 4f": 3, "Ga 4s": 2, "Sn 5s": 1, "the rest": 7}, "states_at_the_fermi_level_per_eV_per_atom_of_its_element": {"La 5d": 0.78, "La 4f": 0.078, "Rh 4d": 0.44, "Cu 3d": 0.087, "Ga 4s": 0.055, "Ga 4p": 0.61, "Sn 5s": 0.029, "Sn 5p": 0.26}}, "ground_state": {"method": "r²SCAN", "program": "our DFT code", "energy_above_hull_meV_per_atom": 68, "magnetic_order": "none"}, "notes_on_the_results": {"notes": ["Within 1.5 eV of the Fermi level the density of states, per eV and atom and averaged over about 0.1 eV, is highest (0.64) at −0.80 eV. Within 1.5 eV of the Fermi level it is lowest (0.35) at the upper end of that range."]}, "run_times": {"this_property": ["Our DFT code, r²SCAN single point with density of states (10 atoms, 256 k-points, 1,575-point k-mesh for the density of states): 17 s on 16 vCPUs (AMD EPYC)."]}}